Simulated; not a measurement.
{"series": "Ga in place of Al at the dislocations of AlAs", "what_changes": "the dislocation", "about": "These values are gathered from the members' own records, and the series may have further members that aren't given here. A pair of members is compared in the methods that have both. The methods disagree on it if two put it in opposite orders, each by more than any stated margin, and it's otherwise too close to tell if one is within that margin. Signs are counted likewise. A percentage is null where the mean size is within the margin. Agreement between methods doesn't show that they're right.", "quantities": [{"quantity": "the binding energy at the best place found, with the Fermi level at mid-gap unless a note says otherwise, in eV (positive for attraction)", "methods_and_checks": ["Plane-wave PAW DFT, on periodic arrays of dislocations 1 to 4 nm apart. r²SCAN relaxed the structures, and the other methods are single points. This kind of calculation missed its small check against measurements. In Si, r²SCAN binds neutral O 44% and neutral B 90% more strongly than measured, and neutral Au 53% more weakly, though measurements average over sites. A weaker check of sites, mostly against images of nitride alloys, passed with 9 of 10: in eight cases in GaN, AlN and diamond (four from one experiment) r²SCAN puts the solute on the observed side of the core, as its size alone would, and in GaN it picks the dislocation that gathers more Al, but not the one that gathers more Mg. Binding energies in other hosts, and the charge levels, are unchecked."], "members": [{"member": "90° Shockley partial (Al core; double period)", "r²SCAN": 0.36, "HSE06": 0.31, "dielectric-dependent r²SCAN hybrid": 0.35}, {"member": "90° Shockley partial (As core; double period)", "r²SCAN": 0.04, "HSE06": 0.03, "dielectric-dependent r²SCAN hybrid": 0.04}, {"member": "30° Shockley partial (Al core)", "r²SCAN": 0.33, "HSE06": 0.28, "dielectric-dependent r²SCAN hybrid": 0.33}, {"member": "30° Shockley partial (As core)", "r²SCAN": 0.03, "HSE06": 0.03, "dielectric-dependent r²SCAN hybrid": 0.03}, {"member": "perfect 60° dislocation (Al core)", "r²SCAN": 0.6, "HSE06": 0.54, "dielectric-dependent r²SCAN hybrid": 0.59}, {"member": "perfect 60° dislocation (As core)", "r²SCAN": 0.04, "HSE06": 0.03, "dielectric-dependent r²SCAN hybrid": 0.03}], "agreement": {"margin": 0.03, "all methods": {"on_each_member's_sign": {"agree": 3, "disagree": 0, "too_close_to_tell": 3}, "on_each_pair's_order": {"agree": 11, "disagree": 0, "too_close_to_tell": 4}}, "HSE06 against r²SCAN": {"on_each_member's_sign": {"agree": 3, "disagree": 0, "too_close_to_tell": 3}, "on_each_pair's_order": {"agree": 11, "disagree": 0, "too_close_to_tell": 4}, "mean_difference": -0.03, "mean_absolute_difference_as_percent_of_the_mean_size": 12.9, "mean_absolute_difference_in_changes_between_members_as_percent_of_their_mean_size": 11.2}, "dielectric-dependent r²SCAN hybrid against r²SCAN": {"on_each_member's_sign": {"agree": 4, "disagree": 0, "too_close_to_tell": 2}, "on_each_pair's_order": {"agree": 11, "disagree": 0, "too_close_to_tell": 4}, "mean_difference": -0.005, "mean_absolute_difference_as_percent_of_the_mean_size": 2.1, "mean_absolute_difference_in_changes_between_members_as_percent_of_their_mean_size": 2.2}}}]}